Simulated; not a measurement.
{"formula": "PdSnSe4", "space_group": "C2/m", "property": "effective masses", "method": {"name": "r²SCAN+rVV10 without spin–orbit coupling or phonons, as the bare bands' conductivity masses, averaged over each edge's carriers at 300 K", "program": "The DFT code and BoltzTraP2 26.3.1"}, "notes": ["The layers lie in the bc plane.", "A carrier's mass is the harmonic mean over directions.", "The distance to the next band is the least at one k-point, among the states within 0.1 eV of the edge.", "Spin–orbit coupling on its heavy atoms can change the masses markedly.", "Coordinates of k are in the reciprocal axes of the conventional cell."], "caution": "Some of these results are doubtful; see the notes after them.", "structure": {"cell": {"a": 11.631, "b": 3.782, "c": 6.48, "beta": 100.63}, "sites": [["Pd", "2a", 0, 0, 0], ["Sn", "2d", 0, 0.5, 0.5], ["Se", "4i", 0.1317, 0, 0.3571], ["Se", "4i", 0.3784, 0, 0.1062]], "relaxed_in": "r²SCAN+rVV10", "starting_structure": "a calculated one from the Open Quantum Materials Database"}, "values": {"electron_mass_mₑ": 0.52, "electron_masses_by_direction_mₑ": {"along b": 0.36, "at 14° from a": 0.41, "at 14° from the normal to the ab plane": 1.9}, "electron_mass_within_layers_mₑ": 0.55, "electron_density_of_states_mass_mₑ": 1.8, "effective_density_of_conduction_states_at_300_K_per_cm3": 6e+19, "conduction_bottom_at": "near k = (0.76, 0.25, 0.17)", "distance_to_the_next_conduction_band_eV": 0.58, "hole_mass_mₑ": 0.33, "hole_masses_by_direction_mₑ": {"at 4° from a": 0.16, "at 4° from the normal to the ab plane": 0.63, "along b": 0.68}, "hole_mass_within_layers_mₑ": 0.6, "hole_density_of_states_mass_mₑ": 0.4, "effective_density_of_valence_states_at_300_K_per_cm3": 6.3e+18, "valence_top_at": "Γ", "distance_to_the_next_valence_band_eV": 0.66}, "ground_state": {"method": "r²SCAN+rVV10", "program": "dft", "energy_above_hull_meV_per_atom": 0, "magnetic_order": "none"}, "notes_on_the_results": {"notes": ["The conduction band comes within 0.02 eV of its bottom at a point near k = (0.75, 0.25, 0.15) too.", "The gap of these bands, 0.13 eV, is well under HSE06's with spin–orbit coupling, 0.32, so a light band's mass is probably too light.", "The remaining notes are on the crystal's structure and ground state.", "The crystal's relaxation began in space group P-1 with 6 atoms in the primitive cell, and ended within 0.03 Å of the higher symmetry of space group C2/m.", "In r²SCAN+rVV10, a gap as narrow as this crystal's is often half the real one, or less."], "on_the_method": {"known_error": "These bands' gap is far from HSE06's, which our tests don't cover, and a light band's mass can then be off by a factor of two or more."}}, "run_times": {"this_property": ["r²SCAN+rVV10 single point with band energies, 5 runs (6 atoms, 160 k-points): from 7 s (bands at 320 k-points) to 23 s (bands at 256 k-points) on 16 vCPUs, summing to 59 s.", "r²SCAN+rVV10 single point with band energies (6 atoms, 160 k-points, bands at 1 k-point): 20 s on 4 vCPUs (Intel Xeon).", "BoltzTraP2, band interpolation and Boltzmann transport (6 atoms, 3 bands, 702 irreducible k-points): 22 s on 4 vCPUs (AMD EPYC).", "Together these used 19 vCPU-minutes."]}}